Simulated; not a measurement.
{"formula": "C3H10BaNO9P3", "space_group": "P-1", "property": "relaxed structure and formation energy", "method": {"name": "r²SCAN+rVV10", "program": "dft", "known_error": "On molecular and organic crystals with hydrogen in our tests, none with a Hubbard U, it put 14 formation energies 0.1 eV per atom below their measured enthalpies, and made volumes 5% too small, on average. Its competing phases and elements may have used any of our builds. Put on one zero, their energies agreed within 0.13 meV per atom in nine of ten, but about one magnetic run in fifty ended in another state."}, "notes": ["The hull is built from a list of measured and predicted phases of these elements, in the same method. Most of those were relaxed by a learned potential and then loosely by DFT, which in a few left the potential's cell as it was.", "The formation energy leaves out zero-point energy, which matters with so much hydrogen, and in our tests those of compounds rich in N–H bonds lay 0.06 to 0.19 eV per atom below their measured enthalpies.", "An organic compound can lie far above the hull and still keep, since its bonds change only over high barriers.", "The groups are judged by their atoms' distances, and leave out bonds to metals.", "A label such as C1 counts that element's sites, in the structure's order.", "Our list of phases has no other structure of this formula, so none was compared.", "The gap in r²SCAN+rVV10 is typically 20 to 30% too narrow, by our tests."], "structure": {"cell": {"a": 7.608, "b": 8.37, "c": 9.108, "alpha": 101.88, "beta": 96.12, "gamma": 107.34}, "sites": [["Ba", "2i", 0.1053, 0.2756, 0.4435], ["C", "2i", 0.0834, 0.7164, 0.1298], ["C", "2i", 0.3546, 0.6646, 0.0233], ["C", "2i", 0.4055, 0.8411, 0.2915], ["P", "2i", 0.0161, 0.1102, 0.8154], ["P", "2i", 0.2922, 0.6646, 0.8233], ["P", "2i", 0.3736, 0.6849, 0.4077], ["O", "2i", 0.0675, 0.0963, 0.6602], ["O", "2i", 0.1079, 0.6937, 0.8001], ["O", "2i", 0.1312, 0.0514, 0.1705], ["O", "2i", 0.186, 0.6486, 0.4557], ["O", "2i", 0.1985, 0.1665, 0.9389], ["O", "2i", 0.3059, 0.4972, 0.7307], ["O", "2i", 0.3734, 0.5089, 0.304], ["O", "2i", 0.4592, 0.8231, 0.8067], ["O", "2i", 0.4555, 0.2362, 0.4673], ["N", "2i", 0.2908, 0.787, 0.1337], ["H", "2i", 0.0221, 0.6531, 0.0107], ["H", "2i", 0.0577, 0.6237, 0.1999], ["H", "2i", 0.1741, 0.1255, 0.0351], ["H", "2i", 0.2926, 0.5354, 0.039], ["H", "2i", 0.314, 0.9011, 0.1005], ["H", "2i", 0.3741, 0.9523, 0.3545], ["H", "2i", 0.4476, 0.1152, 0.7207], ["H", "2i", 0.4979, 0.8006, 0.7043], ["H", "2i", 0.5043, 0.5044, 0.2871], ["H", "2i", 0.5066, 0.7022, 0.0529]], "relaxed_in": "r²SCAN+rVV10", "before_relaxation": {"source": "a measured one from the Crystallography Open Database", "space_group": "P-1", "cell": {"a": 7.638, "b": 8.483, "c": 9.142, "alpha": 101.77, "beta": 95.98, "gamma": 107.08}, "sites": [["Ba", "2i", 0.106, 0.2763, 0.4444], ["C", "2i", 0.0833, 0.7197, 0.1287], ["C", "2i", 0.3526, 0.6652, 0.0211], ["C", "2i", 0.4051, 0.838, 0.2895], ["P", "2i", 0.0143, 0.1087, 0.8144], ["P", "2i", 0.2914, 0.664, 0.8221], ["P", "2i", 0.3735, 0.686, 0.4064], ["O", "2i", 0.0639, 0.0961, 0.6604], ["O", "2i", 0.1085, 0.6914, 0.7971], ["O", "2i", 0.1306, 0.0501, 0.1708], ["O", "2i", 0.1872, 0.6515, 0.4538], ["O", "2i", 0.1957, 0.1623, 0.936], ["O", "2i", 0.3071, 0.5001, 0.7311], ["O", "2i", 0.3728, 0.5126, 0.3055], ["O", "2i", 0.455, 0.8199, 0.8061], ["O", "2i", 0.4572, 0.237, 0.4703], ["N", "2i", 0.2907, 0.7862, 0.1315], ["H", "2i", 0.0218, 0.6535, 0.0271], ["H", "2i", 0.059, 0.6447, 0.1967], ["H", "2i", 0.1706, 0.1259, 0.0095], ["H", "2i", 0.2978, 0.5511, 0.0334], ["H", "2i", 0.3163, 0.8944, 0.1042], ["H", "2i", 0.3812, 0.9376, 0.3453], ["H", "2i", 0.4648, 0.1267, 0.7204], ["H", "2i", 0.4696, 0.8044, 0.7174], ["H", "2i", 0.4747, 0.5128, 0.2896], ["H", "2i", 0.4866, 0.6945, 0.0463]]}}, "values": {"formation_energy_eV_per_atom": -1.328, "energy_above_hull_meV_per_atom": 116, "cohesive_energy_eV_per_atom": 4.65, "band_gap_eV": 6.42, "gap_is_direct": false, "least_direct_gap_eV": 6.45, "density_g_per_cm3": 2.71, "volume_Å3_per_atom": 9.87, "magnetic_order": "none", "covalent_groups_of_non_metals_per_formula_unit": {"C3H10NO9P3": 1}, "dimensions_of_bonding": 3, "is_polar": false, "nearest_neighbours_Å": {"O–H": 1.01, "N–H": 1.03, "C–H": 1.09, "P–O": 1.49, "Ba–O": 2.68}, "neighbours": {"Ba": "9 O at 2.68 to 2.97 Å", "C1, C2 and C3": "2 H at 1.09 Å (108 to 111° apart), 1 N at 1.50 to 1.51 Å and 1 P at 1.82 to 1.83 Å (N–C–P 112 to 119°)", "P1, P2 and P3": "3 O at 1.49 to 1.59 Å and 1 C at 1.82 to 1.83 Å", "O1 and O4": "1 P at 1.50 Å and 2 Ba at 2.68 to 2.97 Å", "O2 and O9": "1 P at 1.49 to 1.51 Å and 1 Ba at 2.71 to 2.77 Å", "O3 and O6": "1 H at 1.47 to 1.51 Å (bonded to another atom), 1 P at 1.52 Å and 1 Ba at 2.84 to 2.85 Å", "O5 and O8": "1 H at 1.01 to 1.02 Å and 1 P at 1.57 to 1.59 Å", "O7": "1 H at 1.03 Å, 1 P at 1.58 Å and 1 Ba at 2.96 Å", "N": "1 H at 1.03 Å and 3 C (2 at 1.50 and 1 at 1.51 Å)", "H1, H2, H4, H6, H7 and H10": "1 C at 1.09 Å", "H3 and H8": "1 O at 1.01 to 1.02 Å, facing 1 O at 1.51 to 1.63 Å (O–H···O 175 to 176°)", "H5": "1 N at 1.03 Å, facing 1 O at 2.20 Å (N–H···O 116°)", "H9": "1 O at 1.03 Å, facing 1 O at 1.47 Å (O–H···O 178°)"}, "lowest_mixture_of_other_formulas": [{"formula": "BaP2O6", "space_group": "P2_1/c", "share_of_atoms": 0.333, "formation_energy_eV_per_atom": -2.784, "structure_is_from": "the Materials Project"}, {"formula": "(NH4)4P4O12", "space_group": "Cmce", "share_of_atoms": 0.333, "formation_energy_eV_per_atom": -1.334, "structure_is_from": "the Materials Project"}, {"formula": "CH4", "space_group": "I-43m", "share_of_atoms": 0.278, "formation_energy_eV_per_atom": -0.258, "structure_is_from": "the Materials Project"}, {"formula": "C", "share_of_atoms": 0.056}], "energy_above_that_mixture_meV_per_atom": 116}, "measured": ["Measured at an unlisted temperature: a = 7.638 Å, b = 8.483 Å, c = 9.142 Å, α = 101.77°, β = 95.98° and γ = 107.08° (Weber et al., Inorganic Chemistry, 2012; COD 4330828). The relaxed volume is 2.3% smaller. In the measured cell, the relaxed fractional coordinates put every atom but H within 0.04 Å of its measured place, and every H within 0.27 Å. A measured place of H is often rough, above all where it was found with X-rays, which hardly see H and put it too near the atom that it is bonded to.", "Measured: volume 10.11 Å³/atom (293 K, diffraction)."], "notes_on_the_results": {"notes": ["DFT reaches this structure both by itself and after a learned potential has taken the relaxation's first steps. No distortion of lower symmetry was looked for, except any that an order of spins or orbitals brings, so the crystal may be unstable against one.", "Through its 9 O, Ba shares edges with 2 Ba and 2 P, and corners with 5 P. Through its 3 O, P1 shares an edge with 1 Ba, and a corner with 1 Ba. Through its 3 O, P2 shares corners with 2 Ba. Through its 3 O, P3 shares an edge with 1 Ba, and corners with 2 Ba. That count leaves out C and N.", "The formation energy is relative to bcc Ba, graphite, black P (measured enthalpies usually start from red P or else from white P, which lies higher), O₂ molecules, N₂ molecules and H₂ molecules.", "The relaxed crystal is itself among the listed phases, one from the Materials Project, and the Materials Project or the COD lists a sample in its space group.", "No moments survive from a start with parallel spins.", "The band gap is indirect, from the zone-boundary point k = (0, 0.5, −0.5) to Γ. The least direct gap lies at Γ. Here k is in the reciprocal axes of the conventional cell."]}, "run_times": {"relaxation_and_ground_state": ["The learned potential PET-MAD, first guess at the structure, which DFT may not use (54 atoms): 59 s on 4 vCPUs (AMD EPYC).", "r²SCAN+rVV10 single point, 3 runs (54 atoms): from 18 s to 24 s (both of those: 18 k-points, spin-polarised) on 16 vCPUs (AMD EPYC), summing to 65 s.", "r²SCAN+rVV10 relaxation, 2 runs (54 atoms, 18 k-points): 25 s (10 steps) and 25 s (9 steps) on 16 vCPUs (AMD EPYC).", "r²SCAN+rVV10 single point with band energies, 2 runs (54 atoms, 18 k-points): 19 s (bands at 37 k-points) and 40 s (bands at 106 k-points) on 16 vCPUs (AMD EPYC).", "Together these used 50 vCPU-minutes."]}}